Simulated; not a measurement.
{"formula": "MgRhAs", "space_group": "P4/nmm", "property": "orbital make-up of the electronic states", "method": {"name": "r²SCAN, with Löwdin's projections of the states", "program": "our DFT code", "known_error": "In our tests on 61 crystals, our DFT code and VASP agreed within 0.05 eV on a centre and 1 point on a share nine times in ten, but another choice of orbitals often changes a share by 10 to 60% of itself, and typically moves a centre by 0.1 eV, or by 0.3 for an early metal's d and 0.7 for a metal's p."}, "notes": ["Our DFT code projects the states on free atoms' orbitals, made orthogonal by Löwdin's method, and our own script averages over energy, so counts and shares are approximate.", "A shell's centre is the mean energy of the middle 80% of its filled states, over all its element's atoms, and its marks are the means around their 10% and 90% points. Its count includes its share of the bonds, so a formally empty shell has one too.", "Energies are from the Fermi level, and states are counted down to −12 eV, or −17 for As 4s and As 4p. A shell may have gaps between its marks, so its centre is a mean and needn't be a level. Weight in a distant band can pull a mark far out, and the centre too.", "Densities of states are of both spins, and are converged to about 5%, except beside narrow peaks and in dips. Those at the Fermi level are averaged over about 0.1 eV, so beside a steep edge they take in its tail.", "The rest of the states lies in shells that aren't named, such as most elements' outer s, or in no orbital, as between the atoms. Most metals' empty p shells aren't projected on, so their neighbours' counts and shares take in part of that weight."], "caution": "The crystal's structure or ground state is in some doubt; see the notes after the results.", "values": {"filled_shells": {"Rh 4d": {"electrons_per_atom": 8.4, "centre_eV": -3.11, "lower_mark_eV": -5.4, "upper_mark_eV": -1.1}, "As 4s": {"electrons_per_atom": 1.7, "centre_eV": -12.14, "lower_mark_eV": -12.8, "upper_mark_eV": -7.3}, "As 4p": {"electrons_per_atom": 4.1, "centre_eV": -4.4, "lower_mark_eV": -6.4, "upper_mark_eV": -1.1}}, "states_at_the_fermi_level_per_eV_per_atom": 0.49, "mean_states_per_eV_per_atom_in_ranges_from_the_fermi_level": {"−1.5 to 0 eV": 0.44, "−0.3 to 0 eV": 0.48, "0 to 0.3 eV": 0.61, "0 to 1.5 eV": 0.44}, "shares_at_the_fermi_level_percent": {"Rh 4d": 54, "As 4p": 32, "As 4s": 2, "the rest": 12}, "states_at_the_fermi_level_per_eV_per_atom_of_its_element": {"Rh 4d": 0.8, "As 4s": 0.028, "As 4p": 0.46}}, "structure": {"origin_choice": 2, "cell": {"a": 4.071, "c": 6.099}, "sites": [["Mg", "2c", 0.25, 0.25, 0.3101], ["Rh", "2a", 0.75, 0.25, 0], ["As", "2c", 0.25, 0.25, 0.7479]], "relaxed_in": "r²SCAN", "starting_structure": "a calculated one from the Alexandria database"}, "ground_state": {"method": "r²SCAN", "program": "our DFT code", "energy_above_hull_meV_per_atom": 108, "magnetic_order": "ferromagnetic", "kind_of_order_is_decided_in_this_method": false}, "notes_on_the_results": {"notes": ["Within 1.5 eV of the Fermi level the density of states, per eV and atom and averaged over about 0.1 eV, is highest (0.70) at +0.30 eV. It stays above half of that from −1.03 to +1.08 eV. Within 1.5 eV of the Fermi level it is lowest (0.046) at the upper end of that range.", "The remaining notes are on the crystal's structure and ground state.", "The magnetic order is undecided, since the lowest states are too close to rank with confidence. DFT often gives a metal weak moments that the real one lacks, so this one's may not be real."]}, "run_times": {"this_property": ["Our DFT code, r²SCAN single point with density of states (6 atoms, 486 k-points, 2,816-point k-mesh for the density of states, spin-polarised): 30 s on 16 vCPUs (AMD EPYC)."]}}